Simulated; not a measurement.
{"formula": "CuHg2InS4", "space_group": "Pmn2_1", "property": "point defect", "of": {"defect": "Hg on In's site"}, "method": {"name": "r²SCAN supercell at one k-point, searched from several starting structures in PBEsol, corrected for its size, and set against HSE06's band edges", "program": "VASP 6.6.1, with our DFT code for the band edges and the permittivity, and pydefect 0.10.1 for the correction", "known_error": "This sort of defect wasn't checked systematically, but donors' levels deeper than 0.1 eV were 0.4 eV from measured ones on average, and anion vacancies' 0.6 eV; formation energies were 0.5 eV off for Schottky and Frenkel pairs, nearly all in halides, and a like calculation of neutral oxygen vacancies was 0.8 eV off; those tests had no host whose gap r²SCAN closes."}, "notes": ["Charges from +1 to −1 were calculated, in a supercell of 48 atoms whose images lie 9.7 Å apart. There, at one mean-value k-point, away from Γ, VASP relaxed ten defect structures with PBEsol, and then, with r²SCAN, the best at each charge that the defect held. A relaxation stops, often at its first step in the second functional, once it is predicted to gain under 4 meV more in the first or 8 meV in the second, and that gain is counted. One that runs out of steps may have up to 50 meV left. The size correction (after Kumagai and Oba) uses a static permittivity of 15.2 to 17.7 by axis, from our DFT code's perturbation theory with r²SCAN. That functional gives this crystal next to no gap, so the permittivity is a rough one, from a coarse k-mesh that avoids the points of high symmetry.", "The remaining notes are on the crystal's structure and ground state.", "r²SCAN puts Cu's and Ag's filled d levels too high, so such a compound's gap is typically 0.6 to 1.1 eV too narrow, and can close."], "caution": "Some of these results are doubtful; see the notes after them.", "structure": {"cell": {"a": 8.022, "b": 7.059, "c": 6.648}, "sites": [["Cu", "2a", 0, 0.1621, 0], ["Hg", "4b", 0.2488, 0.3318, 0.4942], ["In", "2a", 0, 0.8377, 0.4979], ["S", "2a", 0, 0.1577, 0.6538], ["S", "2a", 0, 0.8601, 0.1239], ["S", "4b", 0.2359, 0.3202, 0.1069]], "relaxed_in": "r²SCAN", "starting_structure": "a calculated one from the Alexandria database"}, "values": {"host_band_gap_eV": 0.72, "stable_charges": [0, -1], "transition_levels": [{"charges": "0/-1", "above_valence_band_eV": 0.03, "below_conduction_band_eV": 0.69, "kind": "shallow acceptor"}], "formation_energy_with_fermi_level_at_valence_band_top_eV": {"+1": 1.23, "0": 0.9, "-1": 0.93}, "formation_energy_with_fermi_level_in_mid_gap_eV": 0.57, "growth_for_these_energies": {"favours_the_defect": "most", "chemical_potentials_from_elements_at_0_K_eV": {"Hg": 0.0, "In": -1.44}, "in_equilibrium_with": ["the phases into which the crystal would decompose, in its place", "solid HgS from the Materials Project", "solid CuInS₂ from the Materials Project", "solid Cu₂InS₃ from Alexandria"]}, "opposite_growth": {"chemical_potentials_from_elements_at_0_K_eV": {"Hg": 0.0, "In": -1.29}, "in_equilibrium_with": ["the phases into which the crystal would decompose, in its place", "elemental Hg", "solid HgS from the Materials Project", "solid HgIn₂S₄ from the Materials Project"], "adds_to_formation_energy_eV": 0.14}}, "ground_state": {"method": "r²SCAN", "program": "our DFT code", "energy_above_hull_meV_per_atom": 15, "magnetic_order": "none"}, "notes_on_the_results": {"notes": ["Aligned by the mean electrostatic potential, HSE06's valence-band top lies 0.53 eV below r²SCAN's, and its conduction-band bottom 0.18 eV above r²SCAN's, whose gap is 0.01 eV with the supercell's settings. Since its bands meet or nearly do, r²SCAN's edges needn't be the same states as HSE06's, so whatever rests on them is rough. Spin–orbit coupling is left out, and may narrow that gap by up to a few tenths of an eV. Unless it is said below, a deep level stays put while those edges move, so its depth changes by that edge's shift.", "The level (0/−1) is shallow: no deeper state of its hole was found by a search that began in PBEsol, and a hydrogen-like model with a calculated band mass of 0.6 free-electron masses binds it by roughly 0.029 eV. No positive state was found to be stable in the gap (though the crossing (+1/−1) lies only 0.15 eV inside the valence band).", "At a charge of −1, it has 4 S at 2.58 Å, where In had 4 S at 2.49 Å.", "At a charge of +1 it or the atoms near it can rearrange, but the best such structure that was found misses being stable by 0.32 eV where it comes nearest: it has 4 S at 2.41 to 2.86 Å, where In had 4 S at 2.49 Å, and lies 0.9 Å off the site, and 2 S atoms have moved 0.9 to 1.0 Å off their sites, and two S have formed a bond of 2.14 Å.", "These energies put the crystal 15 meV per atom above its competing phases of other formulas, which is within the functional's error, so it is taken as level with them, which narrows the chemical potentials' range or fixes them.", "With so narrow a gap in r²SCAN the bands are far from parabolic, so the band mass is rough, and so is a shallow level's depth. Only the nearest neighbours are listed, so longer bonds may be left out."]}, "run_times": {"this_property": ["Our DFT code, r²SCAN single point (16 atoms, 36 k-points): 11 s on 4 vCPUs (AMD EPYC 9R45).", "Our DFT code, HSE06 single point, 2 runs (16 atoms, 54 k-points): 1.8 to 2.6 min each on 16 vCPUs (AMD EPYC).", "Our DFT code, HSE06 single point with band energies (16 atoms, 54 k-points, bands at 4 k-points): 7.6 min on 16 vCPUs (AMD EPYC).", "Our DFT code, r²SCAN single point with band energies (16 atoms, 54 k-points, bands at 4 k-points): 28 s on 4 vCPUs (Intel Xeon 6975P-C).", "Our DFT code, r²SCAN DFPT permittivity and Born charges with their ground state (16 atoms, 36 k-points): 22 min on 4 vCPUs (AMD EPYC 9R45).", "Our DFT code, r²SCAN DFPT Γ-point phonons with their ground state (16 atoms, 36 k-points): 38 min on 16 vCPUs (AMD EPYC).", "pydefect, finite-size charge corrections, 9 runs: 1 to 2 s each on 4 vCPUs, summing to 15 s.", "Its runs, timed or not, include those on the perfect crystal, and any on an element, but not those behind its hull of competing phases."]}}